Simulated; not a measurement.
{"formula": "TiFeRhAl", "space_group": "F-43m", "property": "large polarons", "method": {"name": "r²SCAN, by Fröhlich's model and Feynman's solution of it, from the band masses, the Born charges and the vibrations at Γ", "program": "dft", "known_error": "In our tests on six simple semiconductors and halides, the electrons' coupling lay within 20% of the value that follows from measurements in five (listed by Devreese, arXiv:cond-mat/0004497) and was half of it in CuCl (whose measured phonon we took from memory), and holes, edges of d or f bands and compounds of Pb, Bi or Po weren't tested."}, "notes": ["Masses are in electron masses, at the polar phonons' energy from each band edge, and α is the Fröhlich coupling. The model leaves out short-range forces, which can trap a carrier whatever its α.", "Here k is in the reciprocal vectors of the cell that is given.", "The remaining notes are on the crystal's structure and ground state.", "In an intermetallic compound, boride, carbide or silicide of a transition metal, the gap in r²SCAN can be too wide as well as too narrow."], "caution": "Some of these results are doubtful; see the notes after them.", "structure": {"cell": {"a": 5.924}, "sites": [["Ti", "4a", 0, 0, 0], ["Fe", "4c", 0.25, 0.25, 0.25], ["Rh", "4d", 0.75, 0.75, 0.75], ["Al", "4b", 0.5, 0.5, 0.5]], "relaxed_in": "r²SCAN", "starting_structure": "a calculated one from the Open Quantum Materials Database"}, "values": {"electron_frohlich_coupling": 0.155, "electron_polaron_binding_meV": 6.6, "electron_polaron_mass_m_e": 0.76, "hole_frohlich_coupling": 0.107, "hole_polaron_binding_meV": 4.5, "hole_polaron_mass_m_e": 0.37, "mean_longitudinal_polar_phonon_meV": 42}, "ground_state": {"method": "r²SCAN", "program": "dft", "energy_above_hull_meV_per_atom": 0, "magnetic_order": "none"}, "notes_on_the_results": {"notes": ["ε∞ is 35.82 and ε₀ is 54.0, and 1/ε∞ − 1/ε₀, as a mean over directions, is 0.00939. The longitudinal polar modes that screen most lie at about 42 meV.", "Electrons, at a point near k = (0.67, 0, 0): the conductivity mass is 0.74, and α uses ⟨√m⟩² = 0.85. Summed over the polar modes, α is 0.16, and with a mean phonon of 42 meV the length √(ħ/2mω) is 10.3 Å. The polaron is bound by 6.6 meV, and its mass is 0.76. With the band's anisotropy, the coupling is taken to add to the polaron's mass as α = 0.19 would in a round band. By direction and band, the masses run from about 0.49 to 2.9 or more, so one mass stands for them only roughly. At 0.71 Å⁻¹ from this edge the band is still within 0.03 eV of it, where even the heaviest fitted mass would put it 0.65 eV away. So the band is flatter along that way than the model takes it to be, or has another valley there, and these carriers' values are rough.", "Holes, at Γ: the conductivity mass is 0.36, and α uses ⟨√m⟩² = 0.40, over 3 bands. Summed over the polar modes, α is 0.11, and with a mean phonon of 42 meV the length √(ħ/2mω) is 15.0 Å. The polaron is bound by 4.5 meV, and its mass is 0.37. By direction and band, the masses run from about 0.14 to 0.87 or more, so one mass stands for them only roughly.", "With so narrow a calculated gap, ε∞ and a light band's mass can be far off, and the polarons' values with them."]}, "run_times": {"this_property": ["r²SCAN DFPT Γ-point phonons, permittivity and Born charges with their ground state (4 atoms, 9×9×9 k-mesh, 14×14×14 k-mesh for the density and further k-points of its own for the field's response): 73 s on 4 vCPUs (AMD EPYC).", "r²SCAN single point with band energies, 2 runs (4 atoms, 432 k-points): 7 s (bands at 50 k-points) and 7 s (bands at 49 k-points) on 4 vCPUs (AMD EPYC).", "Together these used 5.8 vCPU-minutes."]}}